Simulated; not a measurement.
{"formula": "ZnMn2O4", "space_group": "I4_1/amd", "property": "the optical frequencies, with the atoms that move in each", "method": {"name": "lattice dynamics at Γ, starting from the crystal as relaxed in r²SCAN", "program": "our DFT code", "run_in": "r²SCAN", "as_run": ["Our DFT code calculated the vibrations at Γ from displacements in r²SCAN, for the relaxed crystal, in its magnetic order and averaged over that order's domains."], "in_general": "The harmonic frequencies at the zone centre of the primitive cell are calculated in the ground state's own method and magnetic order, for a metal or an insulator. They leave out the longitudinal shift, anharmonicity and the rest of the zone, so they can't show that a crystal is stable. Against 15 or more crystals' measurements, r²SCAN's and HSE06's highest frequency was typically 2 or 3% off, more if soft. Our DFT code gives the force constants, or VASP the forces on displaced atoms, from which our own scripts take them. The scripts impose the crystal's symmetry and the acoustic sum rule, and find the modes."}, "notes": ["Our DFT code calculated the vibrations at Γ from displacements in r²SCAN, for the relaxed crystal, in its magnetic order and averaged over that order's domains."], "structure": {"origin_choice": 2, "cell": {"a": 5.699, "c": 9.264}, "sites": [["Zn", "4a", 0, 0.75, 0.125], ["Mn", "8d", 0, 0, 0.5], ["O", "16h", 0, 0.0243, 0.2544]], "relaxed_in": "r²SCAN", "starting_structure": "a measured one from the Crystallography Open Database"}, "values": {"lowest_optical_vibration_at_Γ_in_cm⁻¹": 126, "highest_vibration_at_Γ_without_the_longitudinal_shift_in_cm⁻¹": 675}, "notes_on_the_results": {"notes": ["Optical vibrations at Γ in cm⁻¹, each with the element that has the largest share of its kinetic energy: 126 (×2, 70% Mn), 159 (×2, 62% Mn), 167 (85% Zn), 168 (×2, 91% Zn), 173 (55% Zn), 203 (97% Mn), 222 (83% Mn), 247 (×2, 42% O), 273 (91% Mn), 280 (73% O), 294 (×2, 95% O), 311 (100% O), 356 (86% O), 360 (×2, 68% O), 378 (70% Mn), 380 (53% Mn), 383 (100% O), 397 (100% O), 449 (63% O), 474 (83% O), 486 (×2, 96% O), 499 (×2, 67% O), 527 (91% O), 587 (×2, 100% O), 603 (80% O), 613 (×2, 72% O), 632 (99% O), 661 (87% O), 675 (100% O). In a polar crystal these are the transverse frequencies.", "Each element's frequency in cm⁻¹, if one of its atoms moved in every primitive cell, all in step, with the other atoms held, as a root mean square over sites and directions: Zn 200, Mn 309 and O 465. The root mean square of all the frequencies at Γ, with the three acoustic ones as zero, is 396 cm⁻¹."]}, "run_times": {"this_calculation": ["Our DFT code, r²SCAN finite-difference Γ-point phonons with their ground state (14 atoms, 144 k-points, spin-polarised): 5.8 min on 16 vCPUs (AMD EPYC)."]}}